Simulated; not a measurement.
{"formula": "K3NaFe2O8", "space_group": "P-3m1", "property": "electronic permittivity and Born charges", "method": {"name": "HSE06 perturbation theory, with the ions held, on the structure from r²SCAN+U (U = 2.5 eV on Fe), in its magnetic order and averaged over that order's domains", "program": "dft", "known_error": "In our tests of HSE06 on 15 magnetic insulators, beside four in which it gave no value or didn't finish, the electronic permittivity was typically 6% from the measured one, and no crystal's mean error was much over 10%, except in two compounds of Eu, whose values were 20 and 51% too high."}, "notes": ["The indices and the reflectance, at normal incidence, hold well below the gap and above the vibrations, and the polarisability is by Clausius and Mossotti's relation. A single permittivity is a mean over directions, and the single index and the reflectance follow from the mean electronic permittivity. The principal indices are listed lowest first, and the birefringence is their spread.", "Tensors have x along a and y in the plane of a and b, and a Born tensor is that of the atom at its site's listed position, with a row for each direction of the field. An element's sites are numbered in the structure's order.", "The structure's stability wasn't tested in HSE06.", "The remaining notes are on the crystal's structure and ground state.", "In our tests on oxides, the gap in r²SCAN with a U missed measured ones by 0.5 eV on average, and was about as often too wide as too narrow.", "r²SCAN+U can choose the wrong magnetic order, or give one to a crystal that really has none."], "structure": {"cell": {"a": 5.77, "c": 7.485}, "sites": [["K", "1a", 0, 0, 0], ["K", "2d", "1/3", "2/3", 0.3407], ["Na", "1b", 0, 0, 0.5], ["Fe", "2d", "1/3", "2/3", 0.7776], ["O", "2d", "1/3", "2/3", 0.9933], ["O", "6i", 0.1798, 0.8202, 0.6971]], "relaxed_in": "r²SCAN+U (U = 2.5 eV on Fe)", "starting_structure": "a calculated one from the Materials Project"}, "values": {"electronic_permittivity": 2.83, "refractive_index": 1.68, "principal_refractive_indices": [1.681, 1.681, 1.687], "birefringence": 0.006, "reflectance_below_the_gap": 0.065, "electronic_polarisability_Å3_per_formula_unit": 19.5, "electronic_permittivity_tensor": [[2.83, 0, 0], [0, 2.83, 0], [0, 0, 2.85]], "born_charges_e": [{"site": "K1", "mean": 1.22, "tensor": [[1.36, 0, 0], [0, 1.36, 0], [0, 0, 0.92]]}, {"site": "K2", "mean": 1.22, "tensor": [[1.1, 0, 0], [0, 1.1, 0], [0, 0, 1.46]]}, {"site": "Na", "mean": 1.51, "tensor": [[1.54, 0, 0], [0, 1.54, 0], [0, 0, 1.47]]}, {"site": "Fe", "mean": 2.65, "tensor": [[2.62, 0, 0], [0, 2.62, 0], [0, 0, 2.71]]}, {"site": "O1", "mean": -1.14, "tensor": [[-0.58, 0, 0], [0, -0.58, 0], [0, 0, -2.26]]}, {"site": "O2", "mean": -1.36, "tensor": [[-1.85, 0.56, -0.51], [0.56, -1.2, 0.3], [-0.43, 0.25, -1.03]]}]}, "ground_state": {"method": "r²SCAN+U", "program": "dft", "energy_above_hull_meV_per_atom": 88, "magnetic_order": "antiferromagnetic"}, "run_times": {"this_property": ["HSE06 single point (28 atoms, 12 k-points, spin-polarised): 5.2 min on 16 vCPUs (Intel Xeon).", "HSE06 DFPT permittivity and Born charges with their ground state (28 atoms, 12 k-points, further k-points of its own for the field's response, spin-polarised): 9.1 min on 32 vCPUs (Intel Xeon).", "Together these used 6.2 vCPU-hours."]}}